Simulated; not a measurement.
{"property": "hyperfine couplings of a paramagnetic defect, as ESR and ENDOR would see them", "host": "Hf₀.₅Zr₀.₅O₂ in hafnia's polar orthorhombic form, with Hf and Zr in alternate (001) planes", "formula": "HfZrO4", "defect": "Si on a site of Hf next to an interstitial O", "symbol": "Si_Hf–O_i", "charge": -1, "spin_S": "1/2", "method": "Every coupling is calculated by DFT, and not measured, in the plane-wave PAW program VASP 6.6.1 (a patched build), with the tensors as in Szász, Hornos, Marsman and Gali (Phys. Rev. B 88, 075202). Each is under its method's name: the screened hybrid HSE06; DD-PBE0, an unscreened hybrid with a share of 1/ε∞ = 0.205 of exact exchange (with ε∞ from r²SCAN in our DFT code); the meta-GGA r²SCAN; or the GGA PBEsol. With less exact exchange a trapped carrier tends to spread further. The cell has 144 sites, on r²SCAN's lattice from our DFT code, with the Γ point alone, a cutoff of 400 eV and the PAW files Hf_sv, O, Si_GW and Zr_sv_GW. The starting structure and the spin came from an earlier search over sites, shapes and spins, in r²SCAN and HSE06 in our DFT code. HSE06 relaxed it at that spin, aiming at forces under 0.05 eV/Å. Each method was then made self-consistent at that one structure and spin, from HSE06's orbitals. The contact term includes VASP's perturbative term for the core's polarisation at O, which VASP finds with a GGA's potential in every method. It leaves out the frozen core's polarisation at Hf, Si and Zr. No quadrupole coupling is given for Hf, as the field gradient there depends too much on the PAW file or on spin–orbit coupling. The calculation is scalar-relativistic, with no spin–orbit coupling, and so has no g shift and no orbital term. It has no vibrations either. Nuclear spins, moments and abundances are from EasySpin's table, after Stone (IAEA INDC(NDS)-0658 and 0650).", "lab_check": "For nuclei other than transition-metal guests' own, the method passed its check against 73 measured couplings of 45 centres: HSE06's median error in a coupling's size was 7%, with 65 within 30%. DD-PBE0's was 7%, r²SCAN's 10% and PBEsol's 19%. HSE06's median error in 16 measured quadrupole couplings' sizes was 8%, and 58 of 71 centres had the point group of their source's model. Signs weren't checked, and many of the measured values were read from abstracts or from others' tables. Another 8 measured centres have no finished calculation.", "known_error": "In tests in HSE06 on a few centres, the largest coupling of the atom with the most spin changed by up to 7% in a cell twice as large (5 centres, in SiC, AlN, Si₃N₄ and HfO₂), by up to 3% with a higher cutoff and finer grids (9 centres), and by under 1% when relaxed further (10). In the first two of those tests, weaker couplings changed by up to 11% and 6%. All of those were at the Γ point. For five more centres in smaller cells of InGaZnO₄, In₂O₃ and ZnO, three of them at a mean-value point, the higher cutoff and finer grids changed none by over 4%. In narrower gaps the spin reaches further, and the errors are larger: for Se⁺ in Si, in PBEsol, 512 sites on a mesh changed the nearest Si's coupling by about 20%, and a weaker one by over a factor of two. Each PAW file was tested on a few small radicals or free ions, against all-electron X2C in PySCF in the same functional, with the coupling's operator by our own code. Each isotope below has VASP's error in a for the worst test with s-like spin, and for the worst with pure p or d spin, whose a comes from polarisation alone, where there was such a test. Those errors are percentages of the all-electron HSE06 value, and a positive one lies on the side away from zero. With p or d spin, much of r²SCAN's and PBEsol's difference from HSE06 in a is this error in the core's treatment, so b and the atoms' spins compare the functionals more fairly. The field gradients weren't tested in that way. Quadrupole couplings of B, Zn, Ga, Ge and In may be somewhat off. Searching 61 defects again, with three times the random moves, found a lower state at 7 of their 183 stable charges (4%).", "definitions": "Couplings are for H = S·A·I, with the state's whole spin S, and include the sign of the isotope's magnetic moment. The isotropic part a is the contact term. The axial part b is half of the dipolar principal value of largest size, so an axial tensor has a + 2b along its axis and a − b across it. At g = 2, 28.0 MHz splits a line by 1 mT. Vzz is the electric field gradient's principal value of largest size, and η is |Vxx − Vyy|/|Vzz|. In the methods other than HSE06, b and Vzz are from the principal values whose axes lie nearest to HSE06's. An atom's spin is the net spin, in electrons, of all the space that is nearer to it than to any other atom, so a vacancy's is shared among its neighbours. The parts by angular momentum are those within its PAW sphere, which misses much of a diffuse orbital and can take in some of a neighbour's. Places are in Å from the defect's middle. They and the axes are in the Cartesian frame of the primitive cell below. A small v is a vacancy.", "notes": ["In the search this charge was never the lowest, at any Fermi level in the gap, so it would be seen only out of equilibrium, as after light or irradiation.", "A small a of Zr is rough, and wasn't used in finding the point group. The couplings were calculated with VASP's fine grid doubled. "], "structure_in_HSE06": {"in_words": "One O lies between the sites, with 1 Si at 1.75 Å, 4 O at 1.98 to 2.49 Å and 2 Zr at 2.14 to 2.29 Å. One Si lies 0.36 Å from a 7-fold site of Hf, with 6 O at 1.74 to 2.01 Å. Those two atoms are 1.75 Å apart.", "atoms_as_element_x_y_z_spin": ["O 0.03 0.41 -0.77 0.48", "Si -0.03 -0.41 0.77 0.00", "O 0.32 -1.16 2.30 0.00", "O -0.98 -1.71 0.06 0.03", "O 1.55 -1.14 0.05 0.00", "O -1.39 0.65 1.57 0.00", "O 1.40 1.83 -1.02 0.47", "O 1.08 1.04 1.61 0.00", "Zr -0.55 2.14 -1.89 -0.01", "Zr 1.99 -0.13 -1.84 -0.01", "O -2.19 1.22 -0.98 0.01", "O 0.41 -1.27 -2.82 0.00", "O 1.07 1.11 -3.32 0.00"]}, "spin_on_all_atoms_by_element": {"HSE06": {"Hf": 0.0, "O": 1.03, "Si": 0.0, "Zr": -0.03}, "DD-PBE0": {"Hf": 0.0, "O": 1.03, "Si": 0.0, "Zr": -0.03}, "r²SCAN": {"Hf": 0.0, "O": 1.03, "Si": 0.0, "Zr": -0.03}, "PBEsol": {"Hf": 0.01, "O": 1.01, "Si": 0.0, "Zr": -0.02}}, "isotopes": {"¹⁷O": {"I": "5/2", "γ/2π_MHz/T": -5.774, "Q_barn": -0.0256, "natural_abundance_percent": 0.038, "tests_on_radicals": {"with s-like spin": {"all_electron_a_in_HSE06_MHz": -275, "VASP's_error_percent": {"HSE06": 3, "r²SCAN": 15, "PBEsol": 6}}, "with pure p spin": {"all_electron_a_in_HSE06_MHz": -58.8, "VASP's_error_percent": {"HSE06": 5, "r²SCAN": 69, "PBEsol": 19}}, "VASP's_error_in_b_in_HSE06_percent": 2}}, "²⁹Si": {"I": "1/2", "γ/2π_MHz/T": -8.465, "natural_abundance_percent": 4.6832, "tests_on_radicals": {"with s-like spin": {"all_electron_a_in_HSE06_MHz": -416, "VASP's_error_percent": {"HSE06": 1, "r²SCAN": -5, "PBEsol": 2}}, "with pure p spin": {"all_electron_a_in_HSE06_MHz": -145, "VASP's_error_percent": {"HSE06": 3, "r²SCAN": -15, "PBEsol": 8}}, "VASP's_error_in_b_in_HSE06_percent": -1}}, "⁹¹Zr": {"I": "5/2", "γ/2π_MHz/T": -3.975, "Q_barn": -0.176, "natural_abundance_percent": 11.22, "tests_on_radicals": {"with pure d spin": {"all_electron_a_in_HSE06_MHz": 241, "VASP's_error_percent": {"HSE06": 16, "r²SCAN": 58}}, "with s-like spin": {"all_electron_a_in_HSE06_MHz": -255, "VASP's_error_percent": {"HSE06": -12, "r²SCAN": -9, "PBEsol": -10}}, "VASP's_error_in_b_in_HSE06_percent": 0}}, "¹⁷⁷Hf": {"I": "7/2", "γ/2π_MHz/T": 1.728, "Q_barn": 3.37, "natural_abundance_percent": 18.6, "tests_on_radicals": {"with pure d spin": "none", "with s-like spin": {"all_electron_a_in_HSE06_MHz": 511, "VASP's_error_percent": {"HSE06": 10, "r²SCAN": 10, "PBEsol": 12}}, "VASP's_error_in_b_in_HSE06_percent": -7}}}, "about_the_shells": "No symmetry was imposed on the runs. The approximate point group has those of the crystal's operations that keep the nearby atoms within 0.07 Å (0.2 Å in a flexible network, if its bonds match), and the main spins and their couplings within 15%, in HSE06 or on a mesh if one was run. Spins and tensors are averaged over it, since the supercell and its k-point often have less symmetry than the defect. Where they split like nuclei by more than that, the group found is too low. A shell is the nuclei of one element that lie about as far from the defect's middle and whose principal values match within about 5% of the largest, by symmetry or by chance. Its values are their mean, and its place, neighbours and axis are those of one of them. Only the defect's own atoms, those with the most spin and the most strongly coupled are given, and none that lies nearly as close to the defect's image in the next cell. The values are for one frozen structure, whose spin can be gathered on fewer atoms than ESR finds. A real centre that hops or tunnels between like distortions shows their average, and one on another of the host's sites may differ.", "approximate_point_group": "C1", "shells": [{"nucleus": "¹⁷O", "count": 1, "role": "the defect's own and the one with the most spin in HSE06", "place_Å": "0.03 0.41 -0.77", "neighbours": "1 Si at 1.75 Å, 1 O at 1.98 Å and 2 Zr at 2.14 to 2.29 Å", "spin_on_each_atom": {"HSE06": 0.483, "DD-PBE0": 0.478, "r²SCAN": 0.468, "PBEsol": 0.442}, "spin_in_its_sphere_in_HSE06": {"s": 0.012, "p": 0.423}, "isotropic_a_MHz": {"HSE06": -74.3, "DD-PBE0": -68.7, "r²SCAN": -93.7, "PBEsol": -47.8}, "core's_part_of_a_in_HSE06_MHz": 70.5, "axial_b_MHz": {"HSE06": -81.9, "DD-PBE0": -80.9, "r²SCAN": -79.4, "PBEsol": -72.7}, "principal_values_in_HSE06_MHz": [-238, 8.54, 6.71], "axis_of_b_in_HSE06": "0.75 0.65 0.13", "quadrupole_coupling_eQVzz/h_MHz": {"HSE06": -5.68, "DD-PBE0": -5.56, "r²SCAN": -5.28, "PBEsol": -4.69}, "η_in_HSE06": 0.9}, {"nucleus": "²⁹Si", "count": 1, "role": "the defect's own", "place_Å": "-0.03 -0.41 0.77", "from_the_nearest_atom_with_the_most_spin_Å": 1.75, "neighbours": "6 O at 1.74 to 2.01 Å", "spin_on_each_atom": {"HSE06": -0.002, "DD-PBE0": -0.001, "r²SCAN": -0.003, "PBEsol": 0.0}, "spin_in_its_sphere_in_HSE06": {"s": -0.002, "p": -0.003, "d": 0.001}, "isotropic_a_MHz": {"HSE06": 18.9, "DD-PBE0": 18.1, "r²SCAN": 19.7, "PBEsol": 15.8}, "axial_b_MHz": {"HSE06": -0.96, "DD-PBE0": -0.97, "r²SCAN": -0.83, "PBEsol": -0.94}, "principal_values_in_HSE06_MHz": [20.0, 19.7, 17.0], "axis_of_b_in_HSE06": "0.05 -0.29 0.96"}, {"nucleus": "¹⁷O", "count": 1, "place_Å": "1.40 1.83 -1.02", "from_the_nearest_atom_with_the_most_spin_Å": 1.98, "neighbours": "1 O at 1.98 Å, 1 Hf at 2.04 Å and 2 Zr at 2.16 to 2.20 Å", "spin_on_each_atom": {"HSE06": 0.466, "DD-PBE0": 0.46, "r²SCAN": 0.449, "PBEsol": 0.422}, "spin_in_its_sphere_in_HSE06": {"s": 0.011, "p": 0.401}, "isotropic_a_MHz": {"HSE06": -64.0, "DD-PBE0": -59.1, "r²SCAN": -83.7, "PBEsol": -41.2}, "core's_part_of_a_in_HSE06_MHz": 66.4, "axial_b_MHz": {"HSE06": -76.9, "DD-PBE0": -75.9, "r²SCAN": -74.0, "PBEsol": -67.4}, "principal_values_in_HSE06_MHz": [-218, 13.3, 12.5], "axis_of_b_in_HSE06": "0.62 0.72 -0.33", "quadrupole_coupling_eQVzz/h_MHz": {"HSE06": -6.53, "DD-PBE0": -6.44, "r²SCAN": -6.15, "PBEsol": -5.61}, "η_in_HSE06": 0.26}, {"nucleus": "¹⁷O", "count": 1, "place_Å": "-0.98 -1.71 0.06", "from_the_nearest_atom_with_the_most_spin_Å": 2.49, "neighbours": "1 Si at 1.76 Å, 1 Hf at 2.18 Å and 1 Zr at 2.37 Å", "spin_on_each_atom": {"HSE06": 0.035, "DD-PBE0": 0.037, "r²SCAN": 0.043, "PBEsol": 0.051}, "spin_in_its_sphere_in_HSE06": {"s": 0.002, "p": 0.031}, "isotropic_a_MHz": {"HSE06": -11.2, "DD-PBE0": -10.9, "r²SCAN": -13.7, "PBEsol": -10.1}, "core's_part_of_a_in_HSE06_MHz": 5.04, "axial_b_MHz": {"HSE06": -6.24, "DD-PBE0": -6.49, "r²SCAN": -7.51, "PBEsol": -8.29}, "principal_values_in_HSE06_MHz": [-23.6, -4.92, -4.9], "axis_of_b_in_HSE06": "0.16 0.85 -0.50", "quadrupole_coupling_eQVzz/h_MHz": {"HSE06": -4.19, "DD-PBE0": -4.14, "r²SCAN": -3.93, "PBEsol": -3.75}, "η_in_HSE06": 0.71}, {"nucleus": "⁹¹Zr", "count": 1, "place_Å": "-0.55 2.14 -1.89", "from_the_nearest_atom_with_the_most_spin_Å": 2.14, "neighbours": "8 O at 2.10 to 2.39 Å", "spin_on_each_atom": {"HSE06": -0.014, "DD-PBE0": -0.013, "r²SCAN": -0.013, "PBEsol": -0.011}, "spin_in_its_sphere_in_HSE06": {"s": -0.003, "p": -0.001, "d": -0.01}, "isotropic_a_MHz": {"HSE06": 12.1, "DD-PBE0": 11.3, "r²SCAN": 10.8, "PBEsol": 10.3}, "axial_b_MHz": {"HSE06": -0.44, "DD-PBE0": -0.42, "r²SCAN": -0.45, "PBEsol": -0.4}, "principal_values_in_HSE06_MHz": [12.9, 12.1, 11.2], "quadrupole_coupling_eQVzz/h_MHz": {"HSE06": 37.2, "DD-PBE0": 37.3, "r²SCAN": 36.8, "PBEsol": 36.7}, "η_in_HSE06": 0.98}, {"nucleus": "⁹¹Zr", "count": 1, "place_Å": "1.99 -0.13 -1.84", "from_the_nearest_atom_with_the_most_spin_Å": 2.29, "neighbours": "8 O at 2.13 to 2.45 Å", "spin_on_each_atom": {"HSE06": -0.012, "DD-PBE0": -0.011, "r²SCAN": -0.011, "PBEsol": -0.008}, "spin_in_its_sphere_in_HSE06": {"s": -0.003, "p": -0.001, "d": -0.008}, "isotropic_a_MHz": {"HSE06": 10.4, "DD-PBE0": 9.97, "r²SCAN": 9.03, "PBEsol": 9.22}, "axial_b_MHz": {"HSE06": 0.75, "DD-PBE0": 0.69, "r²SCAN": 0.69, "PBEsol": 0.47}, "principal_values_in_HSE06_MHz": [11.9, 9.97, 9.34], "axis_of_b_in_HSE06": "0.66 -0.59 -0.46", "quadrupole_coupling_eQVzz/h_MHz": {"HSE06": -34.3, "DD-PBE0": -34.3, "r²SCAN": -34.0, "PBEsol": -34.0}, "η_in_HSE06": 0.57}, {"nucleus": "¹⁷⁷Hf", "count": 1, "place_Å": "2.58 2.24 0.59", "from_the_nearest_atom_with_the_most_spin_Å": 3.42, "neighbours": "7 O at 2.04 to 2.22 Å", "spin_on_each_atom": {"HSE06": 0.003, "DD-PBE0": 0.004, "r²SCAN": 0.004, "PBEsol": 0.008}, "spin_in_its_sphere_in_HSE06": {"d": 0.001}, "isotropic_a_MHz": {"HSE06": -9.28, "DD-PBE0": -8.92, "r²SCAN": -10.4, "PBEsol": -8.58}, "axial_b_MHz": {"HSE06": 1.19, "DD-PBE0": 1.22, "r²SCAN": 1.19, "PBEsol": 1.37}, "principal_values_in_HSE06_MHz": [-10.8, -10.1, -6.89], "axis_of_b_in_HSE06": "-0.19 -0.26 0.95"}, {"nucleus": "¹⁷O", "count": 1, "place_Å": "3.04 3.22 -2.76", "from_the_nearest_atom_with_the_most_spin_Å": 4.57, "neighbours": "2 Zr at 2.03 to 2.18 Å and 1 Hf at 2.12 Å", "spin_on_each_atom": {"HSE06": 0.017, "DD-PBE0": 0.018, "r²SCAN": 0.021, "PBEsol": 0.026}, "spin_in_its_sphere_in_HSE06": {"s": 0.001, "p": 0.015}, "isotropic_a_MHz": {"HSE06": -4.42, "DD-PBE0": -4.33, "r²SCAN": -5.86, "PBEsol": -3.96}, "core's_part_of_a_in_HSE06_MHz": 2.5, "axial_b_MHz": {"HSE06": -3.17, "DD-PBE0": -3.3, "r²SCAN": -3.83, "PBEsol": -4.27}, "principal_values_in_HSE06_MHz": [-10.8, -1.26, -1.22], "axis_of_b_in_HSE06": "-0.54 -0.53 0.65", "quadrupole_coupling_eQVzz/h_MHz": {"HSE06": 1.62, "DD-PBE0": 1.55, "r²SCAN": 1.4, "PBEsol": 1.2}, "η_in_HSE06": 0.58}], "agreement_between_methods": {"about": "Each is against HSE06. The overlap is 1 − Σ|s − s′|/Σ(|s| + |s′|) over all atoms, and is 1 where their spins are the same. The counts and the mean are over the shells above that have a principal value of 5 MHz or more in HSE06, and the mean is of the changes' sizes, in the principal value whose axis lies nearest to that of HSE06's largest. DD-PBE0 has nearly HSE06's share of exact exchange in this host, so their agreement is little test.", "DD-PBE0": {"overlap_of_the_atoms'_spins": 0.99, "shells_with_the_same_sign_of_a": "8 of 8", "same_strongest_shell": true, "mean_change_in_the_largest_principal_value_percent": 3}, "r²SCAN": {"overlap_of_the_atoms'_spins": 0.97, "shells_with_the_same_sign_of_a": "8 of 8", "same_strongest_shell": true, "mean_change_in_the_largest_principal_value_percent": 12}, "PBEsol": {"overlap_of_the_atoms'_spins": 0.92, "shells_with_the_same_sign_of_a": "8 of 8", "same_strongest_shell": true, "mean_change_in_the_largest_principal_value_percent": 15}}, "host_crystal": {"space_group": "Pc", "primitive_cell_Å": ["0.0000 5.0511 0.0000", "-0.0077 0.0000 5.0781", "5.2654 0.0000 -0.0080"], "supercell_matrix": [[-2, 1, -1], [1, -2, -1], [-1, -2, 1]], "nearest_image_Å": 12.5}, "run_times": ["a rough start in PBEsol or PBEsol+U, an HSE06 relaxation, and the couplings in HSE06 and then in the three other methods, in VASP (145 atoms): 11,701 s on 16 vCPUs (Intel Xeon)."]}